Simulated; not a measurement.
{"formula": "Ca6Ag3Ge5", "space_group": "Cm", "property": "orbital make-up of the electronic states", "method": {"name": "r²SCAN, with Löwdin's projections of the states", "program": "our DFT code", "known_error": "In our tests on 61 crystals, our DFT code and VASP agreed within 0.05 eV on a centre and 1 point on a share nine times in ten, but another choice of orbitals often changes a share by 10 to 60% of itself, and typically moves a centre by 0.1 eV, or by 0.3 for an early metal's d and 0.7 for a metal's p."}, "notes": ["Our DFT code projects the states on free atoms' orbitals, made orthogonal by Löwdin's method, and our own script averages over energy, so counts and shares are approximate.", "A shell's centre is the mean energy of the middle 80% of its filled states, over all its element's atoms, and its marks are the means around their 10% and 90% points. Its count includes its share of the bonds, so a formally empty shell has one too.", "Energies are from the Fermi level, and states are counted down to −12 eV, or −17 for Ge 4s and Ge 4p. A shell may have gaps between its marks, so its centre is a mean and needn't be a level. Weight in a distant band can pull a mark far out, and the centre too.", "Densities of states are of both spins, and are converged to about 5%, except beside narrow peaks and in dips. Those at the Fermi level are averaged over about 0.1 eV, so beside a steep edge they take in its tail.", "The rest of the states lies in shells that aren't named, such as most elements' outer s, or in no orbital, as between the atoms. Most metals' empty p shells aren't projected on, so their neighbours' counts and shares take in part of that weight.", "The empty d shell of Ca is projected on for the shares, and not for the counts.", "The d shell of Ca is wide enough to take in part of the neighbours' states, so its weight at the Fermi level can be too high."], "structure": {"cell": {"a": 10.859, "b": 4.53, "c": 14.351, "beta": 109.88}, "sites": [["Ca", "2a", 0, 0, 0], ["Ca", "2a", 0.064, 0, 0.5397], ["Ca", "2a", 0.1372, 0, 0.3029], ["Ca", "2a", 0.2053, 0, 0.8467], ["Ca", "2a", 0.3414, 0, 0.1498], ["Ca", "2a", 0.8642, 0, 0.6977], ["Ag", "2a", 0.3674, 0, 0.5322], ["Ag", "2a", 0.7206, 0, 0.4649], ["Ag", "2a", 0.8473, 0, 0.3101], ["Ge", "2a", 0.4649, 0, 0.3779], ["Ge", "2a", 0.4987, 0, 0.8494], ["Ge", "2a", 0.5749, 0, 0.6992], ["Ge", "2a", 0.6291, 0, 0.1488], ["Ge", "2a", 0.7089, 0, 0.9992]], "relaxed_in": "r²SCAN", "starting_structure": "a calculated one from the Materials Project"}, "values": {"filled_shells": {"Ag 4d": {"electrons_per_atom": 9.8, "centre_eV": -5.03, "lower_mark_eV": -5.7, "upper_mark_eV": -4.1}, "Ge 4s": {"electrons_per_atom": 1.6, "centre_eV": -8.27, "lower_mark_eV": -10.3, "upper_mark_eV": -4.1}, "Ge 4p": {"electrons_per_atom": 3.7, "centre_eV": -2.12, "lower_mark_eV": -5.2, "upper_mark_eV": -0.6}}, "states_at_the_fermi_level_per_eV_per_atom": 0.4, "mean_states_per_eV_per_atom_in_ranges_from_the_fermi_level": {"−1.5 to 0 eV": 0.47, "−0.3 to 0 eV": 0.35, "0 to 0.3 eV": 0.27, "0 to 1.5 eV": 0.38}, "shares_at_the_fermi_level_percent": {"Ge 4p": 39, "Ca 3d": 35, "Ag 4d": 3, "Ge 4s": 1, "the rest": 21}, "states_at_the_fermi_level_per_eV_per_atom_of_its_element": {"Ca 3d": 0.32, "Ag 4d": 0.058, "Ge 4s": 0.01, "Ge 4p": 0.44}}, "ground_state": {"method": "r²SCAN", "program": "our DFT code", "energy_above_hull_meV_per_atom": 0, "magnetic_order": "none"}, "notes_on_the_results": {"notes": ["Within 1.5 eV of the Fermi level the density of states, per eV and atom and averaged over about 0.1 eV, is highest (0.62) at −0.75 eV. Within 1.5 eV of the Fermi level it is lowest (0.19) at +0.45 eV."]}, "run_times": {"this_property": ["Our DFT code, r²SCAN single point with density of states, 2 runs (14 atoms, 9×9×9 k-mesh, 16×16×16 k-mesh for the density of states): 7.2 to 7.5 min each on 16 vCPUs (AMD EPYC).", "Of these, the runs added for the analysis of the shells (methods run: r²SCAN) used 2.0 vCPU-hours.", "Of these, the runs added for the analysis of the Fermi level (methods run: r²SCAN) used 1.9 vCPU-hours.", "A calculation may also rest on runs that weren't added for it."]}}